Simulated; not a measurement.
{"formula": "Sc2O2S", "space_group": "Fddd", "property": "refractive index and optical absorption", "method": {"name": "r²SCAN by independent particles, moved to HSE06's gap, without excitons, local fields, phonons or spin–orbit coupling", "program": "our DFT code", "known_error": "In our tests on 54 crystals with direct gaps over 1.2 eV, it missed the refractive index measured below the gap by 3% on average, while Abbe numbers were about a quarter too high, and absorption near the edge was often only half the measured."}, "notes": ["The onsets share the error of HSE06's gap. In our tests on 150 semiconductors to which it gave 1 to 4 eV, HSE06 missed the measured gap by 0.3 eV on average, and was up to about 1 eV too narrow in ionic ones.", "The remaining notes are on the crystal's structure and ground state.", "The gap in r²SCAN is typically 20 to 30% too narrow, by our tests."], "values": {"refractive_index_at_long_wavelengths": 2.36, "electronic_permittivity": 5.57, "refractive_index_at_589_nm": 2.46, "refractive_index_at_589_nm_by_polarisation": {"along a": 2.39, "along b": 2.46, "along c": 2.53}, "birefringence_at_long_wavelengths": 0.112, "birefringence_at_589_nm": 0.137, "abbe_number": 19, "onset_of_direct_absorption_at_1_per_μm_eV": 4.17, "onset_above_band_gap_eV": 0.44, "onset_of_direct_absorption_at_10_per_μm_eV": 4.35, "direct_absorption_at_589_nm_per_μm": 0, "efficiency_of_an_ideal_solar_cell_0.5_μm_thick_by_direct_absorption_percent": 0.0}, "structure": {"origin_choice": 2, "cell": {"a": 6.883, "b": 8.759, "c": 9.205}, "sites": [["Sc", "16f", 0.125, 0.4288, 0.125], ["O", "16g", 0.125, 0.125, 0.489], ["S", "8a", 0.125, 0.125, 0.125]], "relaxed_in": "r²SCAN", "starting_structure": "a calculated one from the Alexandria database"}, "ground_state": {"method": "r²SCAN", "program": "our DFT code", "energy_above_hull_meV_per_atom": 79, "magnetic_order": "none"}, "repeats": [{"of": "an absorption spectrum", "report": ["Optical spectrum by independent particles, in VASP with r²SCAN, on the structure that r²SCAN relaxed in our DFT code, without excitons, local fields, phonons or spin–orbit coupling. It takes from our DFT code what the highest bands add to ε₁. VASP's own direct gap at our DFT code's k-point is 2.84 eV, against 2.84 in our DFT code. VASP's spectrum is moved to the first run's gaps in HSE06, which weren't repeated here.", "It gives: Kane energy of the transition across the least direct gap, 0.00 eV; photon energy at which absorption reaches 1 per μm, 4.17 eV; height of the onset of absorption above the band gap, 0.45 eV; absorption coefficient at 589 nm, 0.00 per μm; spread of the onset of absorption between polarisations, 0.12 eV; refractive index at 589 nm, 2.46; birefringence at 589 nm, 0.135; electronic permittivity by independent particles, 5.58; Abbe number, 18.8; long-wave birefringence by independent particles, 0.111; limiting solar efficiency of a film 500 nm thick, 0.0%."]}], "notes_on_the_results": {"notes": ["Every transition is moved up by 0.89 eV, which makes the least direct gap 3.73 eV, as in HSE06. That is also its band gap.", "The transition across r²SCAN's least direct gap, at Γ, is forbidden or nearly so: its Kane energy 2|p|²/m is under 0.01 eV. The first transition at that point whose mean Kane energy is 1 eV or more lies 0.83 eV higher.", "Direct absorption that is under 1 per μm, but can still matter in a thick piece, begins at the least direct gap of 3.73 eV.", "Some polarisation reaches 1 per μm at 4.11 eV, and at 4.25 eV all of them do, a spread of 0.14 eV. By axis, it is first reached at 4.11 eV along a, 4.25 eV along b and 4.16 eV along c.", "Up to 11 eV, the mean ε₂, smoothed by 0.1 eV, has peaks of 8.4 at 5.1 eV, 6.6 at 7.8 eV and 5.7 at 9.6 eV.", "The remaining notes are on the crystal's structure and ground state.", "The crystal lies 79 meV per atom above another structure of this formula, a measured one (COD 1537470) in space group P6_3/mmc."]}, "run_times": {"this_property": ["Our DFT code, HSE06 single point (10 atoms, 4×4×4 k-mesh): 13 s on 16 vCPUs (Intel Xeon).", "Our DFT code, r²SCAN single point with independent-particle optics (10 atoms, 5×5×5 k-mesh, 91 bands, k·p interpolation between the k-points): 38 s on 4 vCPUs (Intel Xeon).", "Our DFT code, r²SCAN single point with independent-particle optics (10 atoms, 5×5×5 k-mesh, 1 k-point for the optics, 37 empty bands): 16 s on 4 vCPUs (Intel Xeon).", "Together these used 7.1 vCPU-minutes."]}}